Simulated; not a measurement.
{"material": "amorphous Si₇₃Ta₁₄Al₁₃ oxynitride with 27% N", "family": "silicate, aluminate and oxynitride glasses", "design": {"Al": 13, "Mg": 0, "Sr": 0, "La": 0, "Y": 0, "Sc": 0, "Ta": 14, "Ti": 0, "nitrogen": 27}, "nominal_atomic_percent": {"Si": 26.39, "Ta": 5.06, "Al": 4.7, "O": 46.61, "N": 17.24}, "method": "A learned potential (a NEP fitted to r²SCAN) cooled 16 melts of about 400 atoms from 3997 K at 7 K/ps in LAMMPS. Anions were kept from pairing in the melts, and any percentage of N in the name is of the anions. The densities and neighbours are the potential's, at 300 K, over the 16 that stayed amorphous. The mean coordination counts the anions around a cation, which lie within 2.4 Å of Al, 2.1 Å of Si and 2.6 Å of Ta, or 0.1 Å more for nitrogen. The neighbours are counted in the same way. The rest are means over small cells, which the potential quenched faster. r²SCAN in the DFT code relaxed the atoms without spin, in a cell whose volume the potential had set, and HSE06 was run on the result. A gap lies between a cell's highest filled and lowest empty levels at Γ, so tail and defect states count. The formation energy is from the elements' crystals and O₂ and N₂ molecules, with no correction. The quench is many orders of magnitude faster than any real melt's, and the glass has no hydrogen or pores, so a deposited film may be denser or lighter. This composition may crystallise, unmix or lose nitrogen when it is really melted.", "check_against_measurements": {"summary": "This method's density was compared with 56 measurements on bulk silicate, aluminate and oxynitride glasses, of which 23 were new after the potential's last refit. It was 4% low on average and 11% low at worst, in the only glass with Ta, and a change between two glasses was off by 3.7% (root mean square). Only one glass had Ti, and every one with nitrogen also had Mg, Sr, Sc, Y or La. The number density is the same quantity over the known mean mass, so it has the same errors. No deposited film was compared, and nor was any gap, formation energy or coordination number.", "properties": {"density": {"bar": "met", "least_change_taken_as_resolved": "8%"}, "number density": {"bar": "met", "least_change_taken_as_resolved": "8%"}}}, "density_g_per_cm3": {"mean": 3.389, "standard_error": 0.017}, "atoms_per_nm3": {"mean": 73.652, "standard_error": 0.317}, "mean_coordination": {"mean": 4.155, "standard_error": 0.008}, "formation_energy_ev_per_atom": {"mean": -2.332, "standard_error": 0.009}, "r2scan_gap_ev": {"mean": 2.691, "standard_error": 0.116}, "hse06_gap_ev": {"mean": 3.688, "standard_error": 0.119}, "each_glass_density_g_per_cm3": [3.368, 3.36, 3.406, 3.467, 3.301, 3.376, 3.351, 3.351, 3.581, 3.354, 3.374, 3.333, 3.375, 3.405, 3.471, 3.35], "neighbours": {"Al": {"O": {"number": 3.02, "distance_angstrom": 1.802}, "N": {"number": 1.097, "distance_angstrom": 1.892}}, "Si": {"O": {"number": 2.648, "distance_angstrom": 1.636}, "N": {"number": 1.357, "distance_angstrom": 1.733}}, "Ta": {"O": {"number": 2.954, "distance_angstrom": 1.984}, "N": {"number": 2.019, "distance_angstrom": 2.02}}}, "small_cells": {"asked": 6, "relaxed": 6, "with_hse06": 6, "whose_relaxation_ended_early": 0, "with_crystalline_order": 0}, "run_times": ["a learned potential's quench at 7 K/ps in LAMMPS, 4 melts to a run, 4 runs (399 to 401 atoms): 4,406 to 8,257 s each on 4 vCPUs (AMD EPYC).", "a learned potential's quench of 6 small cells in LAMMPS (80 atoms): 295 s on 4 vCPUs (AMD EPYC).", "r²SCAN relaxation, 6 runs (78 to 83 atoms): 32 to 97 s each on 16 vCPUs (AMD EPYC, Intel Xeon).", "r²SCAN single point, 6 runs (78 to 83 atoms): 8 to 13 s each on 16 vCPUs (AMD EPYC).", "HSE06 single point, 6 runs (78 to 83 atoms): 14 to 29 s each on 16 vCPUs (AMD EPYC)."]}